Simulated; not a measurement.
{"formula": "CsPuH2Cl8", "space_group": "P-1", "property": "relaxed structure and formation energy", "method": {"name": "r²SCAN+rVV10", "program": "dft", "known_error": "On compounds of Pa to Cm in our tests, with or without rVV10, it missed over 50 measured formation enthalpies by 0.07 to 0.08 eV per atom and 147 volumes by 2.2% on average."}, "notes": ["The values with spin–orbit coupling rest on a further run, with no atom moved and the spins started along c. All the others leave it out. With Pa to Cm we haven't tested the coupling's effect on the formation energy against measurement, and it can differ much between functionals and between programs.", "The hull is built from a list of measured and predicted phases of these elements, in the same method. Most of those were relaxed by a learned potential and then loosely by DFT, which in a few left the potential's cell as it was.", "In our tests the cohesive energies of Th to Cm missed by up to 1 eV per atom.", "The density takes Pu's mass number as 244.", "A label such as Cl1 counts that element's sites, in the structure's order.", "Our list of phases has no other structure of this formula, so none was compared.", "A partly filled 5f shell has several states in r²SCAN, and a calculation can end in one that is up to 0.1 eV per atom above the lowest, with another gap and another ranking of the magnetic orders.", "The moments on plutonium are the spins alone, without the orbital moment, which opposes the spin and is usually as large or larger. The real moments on plutonium, and their order, may be quite different, or they may vanish.", "Plutonium has no stable isotope, so this crystal is radioactive.", "Its gap is called direct or indirect in the zone of the magnetic cell, which is twice as large as the crystal's primitive cell and folds its bands. r²SCAN puts the filled 5f levels of plutonium too high and the empty ones too low, so the real gap may be much wider than r²SCAN's, as it was by 1.5 to 2 eV in our tests of three dioxides.", "r²SCAN+rVV10 can choose the wrong magnetic order, or give one to a crystal that really has none."], "caution": "Some of these results are doubtful; see the notes after them.", "structure": {"cell": {"a": 6.428, "b": 6.322, "c": 8.139, "alpha": 81.75, "beta": 104.63, "gamma": 98.21}, "sites": [["Cs", "1a", 0, 0, 0], ["Pu", "1f", 0.5, 0, 0.5], ["H", "2i", 0.1723, 0.5973, 0.728], ["Cl", "2i", 0.2195, 0.548, 0.8925], ["Cl", "2i", 0.3248, 0.3156, 0.3302], ["Cl", "2i", 0.1339, 0.7776, 0.4536], ["Cl", "2i", 0.5491, 0.8898, 0.229]], "relaxed_in": "r²SCAN+rVV10", "before_relaxation": {"source": "a calculated one from the Alexandria database", "space_group": "P-1", "cell": {"a": 6.901, "b": 7.014, "c": 9.61, "alpha": 93.64, "beta": 109.43, "gamma": 103.63}, "sites": [["Cs", "1a", 0, 0, 0], ["Pu", "1f", 0.5, 0, 0.5], ["H", "2i", 0.0107, 0.4371, 0.7337], ["Cl", "2i", 0.1598, 0.4953, 0.8666], ["Cl", "2i", 0.1742, 0.1218, 0.3924], ["Cl", "2i", 0.2616, 0.6587, 0.4833], ["Cl", "2i", 0.4885, 0.9094, 0.2371]]}}, "values": {"formation_energy_eV_per_atom": -1.536, "energy_above_hull_meV_per_atom": 23, "cohesive_energy_eV_per_atom": 3.17, "band_gap_eV": 1.25, "gap_is_direct": true, "least_direct_gap_eV": 1.25, "density_g_per_cm3": 3.5, "volume_Å3_per_atom": 26.23, "magnetic_order": "antiferromagnetic", "kind_of_order_is_decided_in_this_method": false, "net_moment_μB_per_formula_unit": 0.0, "formation_energy_with_spin_orbit_eV_per_atom": -1.56, "band_gap_with_spin_orbit_eV": 1.27, "dimensions_of_bonding": 3, "is_polar": false, "nearest_neighbours_Å": {"H–Cl": 1.3, "Pu–Cl": 2.49, "Cs–Cl": 3.62}, "neighbours": {"Cs": "12 Cl at 3.62 to 3.76 Å [CsCl₁₂ cuboctahedron]", "Pu": "6 Cl (2 at 2.49, 2 at 2.51 and 2 at 2.53 Å) [PuCl₆ octahedron]", "H": "1 Cl at 1.30 Å, facing 1 Cl at 2.33 Å (Cl–H···Cl 164°)", "Cl1": "1 H at 1.30 Å and 2 Cs at 3.62 and 3.66 Å (Cs–Cl–Cs 120°)", "Cl2": "1 Pu at 2.49 Å and 1 Cs at 3.62 Å", "Cl3": "1 H at 2.33 Å (bonded to another atom), 1 Pu at 2.53 Å and 1 Cs at 3.69 Å", "Cl4": "1 Pu at 2.51 Å and 2 Cs at 3.66 and 3.76 Å"}, "lowest_mixture_of_other_formulas": [{"formula": "Cs2PuCl6", "space_group": "P-3m1", "share_of_atoms": 0.375, "formation_energy_eV_per_atom": -2.354, "structure_is_from": "the Materials Project"}, {"formula": "HCl", "space_group": "Cmc2_1", "share_of_atoms": 0.333, "formation_energy_eV_per_atom": -0.632, "structure_is_from": "the Materials Project"}, {"formula": "PuCl4", "space_group": "C2/c", "share_of_atoms": 0.208, "formation_energy_eV_per_atom": -2.151, "structure_is_by_analogy": true}, {"formula": "Cl2", "space_group": "Cmce", "share_of_atoms": 0.083, "formation_energy_eV_per_atom": -0.207, "structure_is_from": "the Materials Project"}], "energy_above_that_mixture_meV_per_atom": 23}, "notes_on_the_results": {"notes": ["DFT reaches this structure both by itself and after a learned potential has taken the relaxation's first steps. No distortion of lower symmetry was looked for, except any that an order of spins or orbitals brings, so the crystal may be unstable against one.", "The lowest orders that were compared lie within 1 meV per magnetic atom of each other, so in this method the crystal would order only below about 10 K, if at all, unless other pairs of spins couple more strongly.", "The crystal's relaxation moved far from the starting structure.", "The crystal's strongest bonds, judged by their lengths, formed layers before its relaxation, and now form a three-dimensional network. A bond that joins them, Cs–Cl, has shortened from 4.75 to 3.76 Å.", "The formation energy is relative to bcc Cs, distorted δ-Pu (not its usual form, antiferromagnetic in r²SCAN+rVV10, unlike the real metal), H₂ molecules and Cl₂ molecules.", "The magnetic order is undecided, since the lowest states are too close to rank with confidence.", "The gap depends on the order: in r²SCAN+rVV10 and on the same k-points, another state, with a net moment of 3.0 μB per formula unit, has a gap that is 0.08 eV narrower."]}, "run_times": {"relaxation_and_ground_state": ["The learned potential PET-OMat, first guess at the structure, which DFT may not use (12 atoms): 11 s on 4 vCPUs (AMD EPYC).", "r²SCAN+rVV10 single point, 23 runs (spin-polarised): from 35 s (12 atoms, 72 k-points, light settings) to 5.8 min (24 atoms, 72 k-points) on 16 vCPUs, summing to 42 min.", "r²SCAN+rVV10 relaxation, unconverged, 2 runs (12 atoms, spin-polarised, 30 steps): 9.4 min (36 k-points) and 14 min (24 k-points) on 16 vCPUs.", "r²SCAN+rVV10 relaxation, 6 runs (12 atoms, spin-polarised): from 80 s (18 k-points, 2 steps) to 7.0 min (30 k-points, 21 steps) on 16 vCPUs, summing to 21 min.", "r²SCAN+rVV10 single point with band energies, 3 runs (24 atoms, spin-polarised): from 2.2 min (12 k-points, bands at 14 k-points) to 6.4 min (72 k-points, bands at 95 k-points) on 16 vCPUs (AMD EPYC), summing to 15 min.", "r²SCAN+rVV10+SOC single point with band energies (24 atoms, 12 k-points, bands at 14 k-points): 5.7 min on 16 vCPUs (AMD EPYC).", "Together these used 28 vCPU-hours."]}}